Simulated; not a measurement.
{"formula": "Sc3ZrO", "space_group": "Cm", "property": "surface energy and work function", "of": {"face": "(1 1 0)", "terminations": ["ScZr, with ScZr at 1.39 Å and O at 2.02 Å beneath it as cut", "2 Sc, with O at 0.61 Å beneath it as cut"]}, "method": {"name": "r²SCAN on a slab", "program": "dft", "known_error": "In our r²SCAN tests on four faces of Fe and Ni, work functions were 0.25 to 1.0 eV too low, and Fe's mean surface energy matched measurement; other magnets' are untested."}, "notes": ["The slab was started in the crystal's magnetic order, and no other was tried at the face.", "The surface stress is rough: in our test on one face of a metal, it went from 0.8 to 1.9 N/m with the mesh and the thickness.", "The moments are sizes, for each element's outermost atoms, however deep those lie. Each is within a sphere whose radius is about 0.4 of its atom's shortest bond, so a change in that bond at the face changes the value by that alone.", "The cut breaks 19.9 Sc–Sc (3.11 to 3.41 Å), 19.9 Sc–Zr (3.23 to 3.37 Å) and 2.8 Sc–O (2.21 Å) bonds per nm², for the two new faces together.", "The slab's two sides differ, so its energy and stress are their means, and any pair of numbers is in the order of the terminations.", "The slab is bare and stoichiometric. A learned potential (PET-OMat) chose its cut and starting positions, from which r²SCAN relaxed it, with its middle held. A reconstruction may have been missed, and no other thickness was tried.", "The remaining notes are on the crystal's structure and ground state.", "r²SCAN can give a metal moments that are too large, or that the real one lacks, and can choose the wrong order."], "structure": {"cell": {"a": 10.369, "b": 6.43, "c": 5.758, "beta": 90.08}, "sites": [["Sc", "2a", 0, 0, 0], ["Sc", "2a", 0.2385, 0, 0.6424], ["Sc", "4b", 0.0004, 0.2483, 0.4583], ["Sc", "4b", 0.2515, 0.2514, 0.1649], ["Zr", "2a", 0.5039, 0, 0.9431], ["Zr", "2a", 0.7605, 0, 0.6494], ["O", "2a", 0.1305, 0, 0.3104], ["O", "2a", 0.8724, 0, 0.3078]], "relaxed_in": "r²SCAN", "starting_structure": "a calculated one from the Alexandria database", "slab": {"atoms": 20, "thickness_A": 10.9, "surface_cell": {"a": 5.76, "b": 6.11, "gamma": 90.0}}}, "values": {"mean_surface_energy_J_per_m2": 1.54, "work_function_eV": [3.32, 3.04], "mean_tensile_surface_stress_averaged_over_directions_N_per_m": 0.8, "outer_atoms_move_out_from_slab_middle_A": [{"Zr": -0.16, "Sc": -0.11}, {"Sc": -0.13}], "moment_within_spheres_of_topmost_atoms_μB": [{"Zr": 0.73}, {"Zr": 0.09}], "their_moment_within_spheres_in_the_crystal_μB": [{"Zr": 0.52}, {"Zr": 0.17}]}, "ground_state": {"method": "r²SCAN", "program": "dft", "energy_above_hull_meV_per_atom": 34, "magnetic_order": "antiferromagnetic"}, "notes_on_the_results": {"notes": ["Another cut of this face gives 1.49 J/m², as the mean of its two sides."]}, "run_times": {"this_property": ["The learned potential PET-OMat, first guess at the structure, which DFT may not use (20 atoms): 9 s on 4 vCPUs (AMD EPYC).", "The learned potential PET-OMat, screening and relaxations of candidate slabs, 4 runs: from 61 s (at most 96 atoms, 1 face) to 3.0 min (at most 96 atoms, 12 faces) on 16 vCPUs, summing to 6.5 min.", "r²SCAN relaxation in a fixed cell, 5 runs (spin-polarised, cell with vacuum): from 2.7 min (40 atoms, 24 k-points, 5 steps) to 31 min (80 atoms, 12 k-points, 8 steps) on 16 vCPUs, summing to 56 min.", "r²SCAN single point, 8 runs (spin-polarised): from 3.6 min (20 atoms, 90 k-points, cell with vacuum) to 18 min (40 atoms, 45 k-points, cell with vacuum) on 16 vCPUs, summing to 75 min.", "r²SCAN single point (80 atoms, 25 k-points, spin-polarised, cell with vacuum): 16 min on 32 vCPUs (AMD EPYC).", "r²SCAN single point (40 atoms, 270 k-points, spin-polarised): 17 s on one H100 GPU.", "Together these used 45 vCPU-hours and 17 s of an H100.", "These runs were for 5 cuts of its faces together."]}}